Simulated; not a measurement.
{"formula": "Sn4SF6", "space_group": "Cmc2_1", "property": "spin–orbit splittings at the band edges", "method": {"name": "r²SCAN with spin–orbit coupling", "program": "dft", "known_error": "In our tests on 11 semiconductors with no atom heavier than tellurium, r²SCAN's split-off energies were typically 5% under the measured ones (in Carrier and Wei, arXiv:cond-mat/0403409), while its gaps are usually too narrow, and its spin splittings have had only one test against measurement (Sakano et al., arXiv:1205.3005)."}, "notes": ["The bands, and so the gap, were made self-consistent with spin–orbit coupling, with no atom moved.", "Coordinates of k are in the reciprocal axes of the conventional cell.", "The remaining notes are on the crystal's structure and ground state.", "The gap of a halide in r²SCAN+rVV10 is typically 25 to 35% too narrow, by our tests."], "structure": {"cell": {"a": 8.444, "b": 12.24, "c": 8.671}, "sites": [["Sn", "4a", 0, 0.1535, 0], ["Sn", "4a", 0, 0.3185, 0.4249], ["Sn", "8b", 0.226, 0.4211, 0.893], ["S", "4a", 0, 0.3401, 0.1306], ["F", "4a", 0, 0.1447, 0.4487], ["F", "4a", 0, 0.3801, 0.7823], ["F", "8b", 0.1778, 0.1, 0.1661], ["F", "8b", 0.2479, 0.2486, 0.8909]], "relaxed_in": "r²SCAN+rVV10", "starting_structure": "a calculated one from the Materials Project"}, "values": {"r²SCAN_gap_without_the_coupling_eV": 2.7, "r²SCAN_gap_with_the_coupling_eV": 2.6, "valence_top_at": "Γ", "conduction_bottom_at": "near k = (0.13, 0, 0)", "valence_spin_splitting_meV": 0, "valence_spin_splitting_coefficient_α_eV_Å": "under 0.05", "conduction_spin_splitting_meV": 100, "conduction_spin_splitting_coefficient_α_eV_Å": 0.72}, "ground_state": {"method": "r²SCAN+rVV10", "program": "dft", "energy_above_hull_meV_per_atom": 70, "magnetic_order": "none"}, "notes_on_the_results": {"notes": ["Without the coupling, neither edge is a threefold level that lies clear of the other bands, so no split-off energy is given.", "Spins at the valence edge: the band's two branches lie within 1 meV of each other. Near Γ they have no splitting that is linear in k, or one with a coefficient under 0.05 eV Å. The fit gives about 0.019, which is too small to be resolved here.", "Spins at the conduction edge: the next level's spin isn't opposed to the edge's. The edge and the nearest level with an opposed spin lie 103 meV apart. The edge lies 0.093 Å⁻¹ from Γ, where time reversal makes them meet, and 42 meV lower than the band there. Near Γ they part by 2αk, with a linear coefficient α of 0.72 eV Å along [1 0 0] and next to nothing across it. The spins keep mostly to one axis, along [0 1 0]. Their component along it makes up 100% of their squared length, with each direction of k weighted by its splitting squared. Rashba's pattern makes up 50% of the spins' squared length, with the same weights.", "The remaining notes are on the crystal's structure and ground state.", "Another structure of this formula, one from the Materials Project in space group R3, lies 12 meV per atom below the crystal."]}, "run_times": {"this_property": ["r²SCAN single point, 2 runs (22 atoms): 34 s (90 k-points) and 40 s (3×3×3 k-mesh) on 4 vCPUs (Intel Xeon).", "r²SCAN single point with band energies (22 atoms, 3×3×3 k-mesh, bands at 32 k-points): 18 s on 16 vCPUs (Intel Xeon).", "r²SCAN single point with band energies (22 atoms, 3×3×3 k-mesh, bands at 4 k-points): 45 s on 4 vCPUs (Intel Xeon).", "r²SCAN+SOC single point with band energies (22 atoms, 3×3×3 k-mesh, with a search for the band edges over many further k-points): 3.0 min on 16 vCPUs (Intel Xeon).", "Together these used 62 vCPU-minutes."]}}